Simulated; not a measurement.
{"formula": "C4H6AgN3O3S", "space_group": "P-1", "property": "refractive index and optical absorption", "method": {"name": "r²SCAN+rVV10 by independent particles, moved to HSE06's gap, without excitons, local fields, phonons or spin–orbit coupling", "program": "dft", "known_error": "In our tests on 54 crystals with direct gaps over 1.2 eV, it missed the refractive index measured below the gap by 3% on average, while Abbe numbers were about a quarter too high, and absorption near the edge was often only half the measured."}, "notes": ["Local fields would lower the index and the absorption most for light polarised perpendicular to its chains.", "Coordinates of k are in the reciprocal axes of the conventional cell.", "The remaining notes are on the crystal's structure and ground state.", "r²SCAN+rVV10 puts Cu's and Ag's filled d levels too high, so such a compound's gap is typically 0.6 to 1.1 eV too narrow, and can close."], "values": {"refractive_index_at_long_wavelengths": 1.79, "electronic_permittivity": 3.2, "refractive_index_at_589_nm": 1.82, "refractive_index_at_589_nm_by_polarisation": {"at 54° from a": 1.6, "at 16° from c": 1.91, "at 23° from b": 1.94}, "birefringence_at_long_wavelengths": 0.316, "birefringence_at_589_nm": 0.343, "abbe_number": 32, "onset_of_direct_absorption_at_1_per_μm_eV": 4.72, "onset_above_band_gap_eV": 0.56, "onset_of_direct_absorption_at_10_per_μm_eV": 5.27, "direct_absorption_at_589_nm_per_μm": 0, "efficiency_of_an_ideal_solar_cell_0.5_μm_thick_by_direct_absorption_percent": 0.0}, "structure": {"cell": {"a": 6.699, "b": 7.77, "c": 8.573, "alpha": 99.92, "beta": 97.25, "gamma": 118.45}, "sites": [["Ag", "2i", 0.0277, 0.019, 0.3134], ["C", "2i", 0.2374, 0.6906, 0.7883], ["C", "2i", 0.2421, 0.7303, 0.626], ["C", "2i", 0.2851, 0.7606, 0.355], ["C", "2i", 0.3314, 0.7564, 0.1913], ["O", "2i", 0.1842, 0.3131, 0.9427], ["O", "2i", 0.2284, 0.0628, 0.9785], ["O", "2i", 0.2738, 0.2917, 0.1888], ["N", "2i", 0.1514, 0.8304, 0.5698], ["N", "2i", 0.1773, 0.8489, 0.4165], ["N", "2i", 0.2295, 0.2234, 0.0364], ["H", "2i", 0.0866, 0.6884, 0.8257], ["H", "2i", 0.2318, 0.5483, 0.7883], ["H", "2i", 0.2309, 0.6015, 0.1117], ["H", "2i", 0.2836, 0.8538, 0.1389], ["H", "2i", 0.3959, 0.8123, 0.8773], ["H", "2i", 0.5156, 0.808, 0.1966], ["S", "2i", 0.366, 0.6495, 0.4881]], "relaxed_in": "r²SCAN+rVV10", "starting_structure": "a measured one from the Crystallography Open Database"}, "ground_state": {"method": "r²SCAN+rVV10", "program": "dft", "energy_above_hull_meV_per_atom": 458, "magnetic_order": "none"}, "notes_on_the_results": {"notes": ["Every transition is moved up by 1.28 eV, which makes the least direct gap 4.20 eV, as in HSE06. The band gap in HSE06 is 4.16 eV, and without phonons nothing is absorbed between the two.", "The transition across r²SCAN+rVV10's least direct gap, at a point near k = (−0.49, 0.51, 0.23), is weak: its Kane energy 2|p|²/m is 0.01 eV, as a mean over polarisations. The first transition at that point whose mean Kane energy is 1 eV or more lies 1.43 eV higher.", "Direct absorption that is under 1 per μm, but can still matter in a thick piece, begins at the least direct gap of 4.20 eV.", "Some polarisation reaches 1 per μm at 4.66 eV, and at 4.79 eV all of them do, a spread of 0.13 eV. The first polarisation lies at 12° from c and the last at 58° from a, 85° apart.", "Up to 11 eV, the mean ε₂, smoothed, has peaks of 2.6 at 5.9 eV, 4.6 at 6.7 eV, 4.2 at 7.2 eV and 2.3 at 9.8 eV.", "The onsets share the error of HSE06's gap. In our tests on crystals other than halides to which it gave 4 to 6 eV, HSE06 missed 14 measured band gaps by 0.4 eV on average, nearly always too narrow, and 28 edges of absorption by as much, either way.", "The remaining notes are on the crystal's structure and ground state.", "Its volume ends 8% smaller than in the measured structure from which it began. The calculation leaves out thermal and zero-point expansion."]}, "run_times": {"this_property": ["HSE06 single point with band energies (36 atoms, 36 k-points, bands at 9 k-points): 35 s on 32 vCPUs (AMD EPYC).", "r²SCAN+rVV10 single point with independent-particle optics, 2 runs (36 atoms, 60 k-points): 30 s (1 k-point for the optics, 52 empty bands) and 4.5 min (90 empty bands) on 16 vCPUs (AMD EPYC).", "Together these used 98 vCPU-minutes."]}}